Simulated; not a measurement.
{"step": "Al(CH3CH(CH2)CH3)(Me-amd)* → Al(CH3CH(CH2)CH3)* + Me-amd*", "abbreviations": {"CH3CH(CH2)CH3": "isobutyl, C4H9", "Me-amd": "N,N'-dimethylacetamidinate, C4H9N2"}, "face": "IrAl(110)", "about": "Part of a network of reactions for the thermal atomic layer deposition of IrAl on itself. The slab was cut from the crystal at rev-vdW-DF2's lattice (a = 3.006 Å), and is 6.5 Å thick, with its lowest 50% of atoms held and Al and Ir outermost. In rev-vdW-DF2 it had the lowest surface energy, by only 1 to 3%, of 8 endings of 5 low-index faces that aren't polar, each in its smallest cell, at chemical potentials midway between those of the film's equilibria with its two neighbouring solids. In rev-vdW-DF2's tests of this slab with Cl, CO and an adatom, a finer k-mesh than the energies' moved an energy of adsorption by up to 0.04 eV (2.2%), a wider cell (where the site was the same) by 0.02 eV (1.0%), and more held layers by 0.08 eV (4.1%), where the percentages are of those energies' mean size.", "method": "Plane-wave PAW DFT in our DFT code. rev-vdW-DF2 made the structures and vibrations, from starts that learned potentials proposed, and r²SCAN+rVV10, optB88-vdW and RPBE are single points on those structures. optB88-vdW is close kin to rev-vdW-DF2, so their agreement shows little, and RPBE has no dispersion, so it binds large fragments too weakly. A star marks what is adsorbed. Each fragment is alone in its cell on a clean face, where a film that grows is crowded and rough. Energies are electronic, with no zero-point energy unless they say so. The slab is Al56Ir56, with its lowest 56 atoms held, in a cell of 1.79 nm² by 25 Å, with a dipole correction. Its k-mesh is 2×2 shifted for structures and 2×2 shifted for energies, which are extrapolated from a Gaussian smearing of 0.2 eV. Each energy had a search for lower electronic states. rev-vdW-DF2's also tested for a magnet, and the other methods have spin only where it found one. Wavenumbers are with the slab held still, so by the reduced mass the stretch of a bond to one of its atoms is too low, by up to about half where that atom is much the lighter. Reactants and products are each at their lowest found, and apart, from runs that aren't among those timed here. Atoms count as bonded within 1.22 times the sum of their covalent radii plus 0.1 Å, and hollows of different stacking aren't told apart.", "search": "The learned potential PET-MAD began 32 scans, and refined the lowest, which it also tried at 24 other places. Another learned potential climbed from 32 copies of the lowest tops. DFT tried 5 of the lowest paths, and a lower one may exist. Moves between sites and conformers are taken to be faster than the step. One calculator jumped between all these structures, which is the likely cause of any warning on its trajectory's energy.", "known_errors": ["Against 15 barriers of small molecules on Ru, Rh, Ir and NiAl, derived from measurements (three are those of functionals that match molecular beams, one of them RPBE), the mean absolute error was 0.41 eV (46% of the mean size) in rev-vdW-DF2, 0.50 (55%) in r²SCAN+rVV10, 0.35 (39%) in optB88-vdW and 0.16 (18%) in RPBE. On average rev-vdW-DF2 put the 7 from the gas 0.56 eV (77%) too low, the 5 splittings on the surface 0.29 eV (31%) too low and the 3 recombinations 0.28 eV (22%) too high. In rev-vdW-DF2, 29 differences between them of over 0.2 eV (0.87 on average) were 58% off, and 86% had the right sign. So rev-vdW-DF2 missed our pass mark (0.2 eV and 25%, with differences under 50% off and 85% right in sign). RPBE met it. Trends between faces are barely tested. No measured case had a halogen, a precursor or a large ligand, or was on Mo or a silicide.", "In all 26 whole reactions that were checked against tabulated enthalpies (of metal halides, carbonyls and RuO₄), all four methods put the way from the gaseous precursor to the film too far uphill, by a mean 1.6 to 1.9 eV a molecule (47% to 57% of the mean size). Their spread doesn't show this error, and how it's shared among the steps is unknown.", "A random 162 steps were searched again on PET-MAD alone, about three times as hard and from another seed. In rev-vdW-DF2 its top was over 0.1 eV lower (about 14% of a typical barrier) in 24, and that much higher in 11. Only 10 of the lower ones were converged saddles that lead to the products, and those were at most 0.5 eV lower.", "As a test of the program alone, VASP made r²SCAN+rVV10 single points on the same structures for 1099 steps of smaller fragments without spin. Its barriers differed from our DFT code's by a mean 0.004 eV (0.6% of their mean size), and by at most 0.03."], "outcome": "The top is a saddle that was converged on DFT's forces, with a negative curvature along its mode. DFT relaxations from its two sides gave the structures before and after it. Those could stop at 0.05 eV/Å, so either may be a shelf and no true minimum.", "top_above_the_reactants_eV": {"r²SCAN+rVV10": 0.73, "optB88-vdW": 0.78, "RPBE": 0.69}, "reaction_energy_eV": {"rev-vdW-DF2": 0.1, "r²SCAN+rVV10": -0.02, "optB88-vdW": 0.3, "RPBE": -0.13, "range": "0.43 eV, 313% of their mean size (0.32 eV without RPBE)", "signs": "differ, but only by RPBE's"}, "rates": {"about": "By transition-state theory, at kT/h over the highest in free energy of the top and the two sides, with no tunnelling, diffusion or count of equivalent paths. Where two fragments meet, a constant is per site, and is to be multiplied by both coverages. The adsorbate's atoms vibrate harmonically on a rigid slab, with imaginary modes and those under 50 cm⁻¹ raised to that, which understates the entropy of what is loosely bound.", "°C": [200, 300, 400], "forward": {"rev-vdW-DF2_zero_point_change_to_the_top_eV": 0.04, "rev-vdW-DF2_prefactor_over_the_top_at_300_°C_per_s": "2.8e+12", "log10_rate_constant_per_s": {"rev-vdW-DF2": [4.5, 5.9, 6.9], "r²SCAN+rVV10": [4.2, 5.6, 6.7], "optB88-vdW": [3.7, 5.2, 6.3], "RPBE": [4.7, 6.0, 7.0], "range": [1.0, 0.8, 0.7], "range_without_RPBE": [0.8, 0.7, 0.6]}}, "backward": {"rev-vdW-DF2_zero_point_change_to_the_top_eV": -0.03, "rev-vdW-DF2_prefactor_over_the_top_at_300_°C_per_s": "4.4e+12", "log10_rate_constant_per_s": {"rev-vdW-DF2": [6.4, 7.5, 8.3], "r²SCAN+rVV10": [4.9, 6.2, 7.2], "optB88-vdW": [7.8, 8.7, 9.3], "RPBE": [4.2, 5.7, 6.7], "range": [3.6, 3.0, 2.6], "range_without_RPBE": [2.9, 2.5, 2.1]}}}, "in_rev-vdW-DF2": {"apart": {"Al(CH3CH(CH2)CH3)(Me-amd)*": "Al to 1 Al and 1 Ir; N to 1 Al", "Al(CH3CH(CH2)CH3)*": "Al to 2 Al and 2 Ir", "Me-amd*": "N to 1 Ir (×2)"}, "along_the_path": {"before": {"eV_against_the_top_on_the_structures_mesh": -0.44, "parting_Al1–N25_Å": 2.06, "bonded": "Al to 1 Al and 1 Ir; N to 1 Al"}, "top": {"eV_against_the_top_on_the_structures_mesh": 0.0, "parting_Al1–N25_Å": 2.68, "bonded": "Al to 1 Al and 1 Ir; N to 1 Ir; N to 1 Al"}, "after": {"eV_against_the_top_on_the_structures_mesh": -0.48, "parting_Al1–N25_Å": 3.85, "bonded": "Al to 2 Al and 2 Ir; N to 1 Ir; N to 1 Al"}}, "at_the_top": {"bonds_to_the_slab_Å": {"Al1–Ir(s)": [2.32], "Al1–Al(s)": [2.97], "N19–Ir(s)": [2.16], "N25–Al(s)": [1.98]}, "own_bonds_Å": {"Al1–C2": 1.98, "C2–C5": 1.54, "C5–C7": 1.53, "C5–C11": 1.53, "C15–N19": 1.47, "N19–C20": 1.33, "C20–C21": 1.51, "C20–N25": 1.36, "N25–C26": 1.47}, "bader_charge_e": 0.49, "bader_charges_e": {"Al1": 1.86, "C2": -0.69, "C5": 0.09, "C7": 0.02, "C11": 0.02, "C15": 0.31, "N19": -1.08, "C20": 0.98, "C21": 0.02, "N25": -1.36, "C26": 0.29}, "work_function_eV": {"clean": 5.18, "with_it": 4.09}, "d_band_centre_of_the_bonded_atoms_when_clean_eV": -1.7, "largest_move_of_a_slab_atom_Å": 0.25, "wavenumbers_cm-1": "148i 23 38 48 60 75 80 98 107 124 155 174 184 216 222 236 246 249 258 285 309 339 364 380 463 484 526 574 612 624 646 784 800 894 937 939 951 994 1001 1002 1016 1081 1088 1099 1118 1140 1150 1158 1177 1287 1314 1328 1349 1353 1366 1376 1386 1407 1414 1419 1419 1430 1434 1437 1440 1448 1451 1466 1505 2870 2874 2876 2900 2914 2920 2930 2939 2956 2960 2972 2974 2977 3003 3005 3024 3038 3079", "structure_Å": "Al1 0.00 0.00 2.00; C2 0.43 0.12 3.93; H3 0.95 1.08 4.09; H4 -0.51 0.19 4.50; C5 1.28 -1.04 4.47; H6 1.41 -0.89 5.56; C7 0.58 -2.39 4.28; H8 -0.41 -2.40 4.76; H9 1.17 -3.22 4.69; H10 0.44 -2.61 3.20; C11 2.68 -1.06 3.85; H12 3.19 -0.09 3.95; H13 2.63 -1.30 2.77; H14 3.31 -1.84 4.31; C15 -3.37 -3.41 2.74; H16 -4.20 -3.89 2.19; H17 -2.50 -4.10 2.72; H18 -3.69 -3.29 3.78; N19 -3.04 -2.15 2.07; C20 -2.96 -1.04 2.81; C21 -3.22 -1.08 4.30; H22 -4.29 -1.24 4.49; H23 -2.67 -1.89 4.79; H24 -2.94 -0.14 4.77; N25 -2.67 0.15 2.22; C26 -2.91 1.39 2.98; H27 -2.24 1.51 3.84; H28 -3.95 1.47 3.31; H29 -2.72 2.24 2.29; Al(s) -0.36 2.07 -0.10; Ir(s) -0.30 -0.59 -0.22; Ir(s) -2.80 -2.34 -0.06; Al(s) -2.78 0.30 0.25"}}, "notes": ["Whatever has over nine atoms other than H is in a wider cell than the rest. Each energy is taken against its own cell's clean slab."], "run_times": ["a search for a fragment's poses with the learned potential PET-MAD (141 atoms): 1,500 s on 16 vCPUs (Intel Xeon).", "a search for a step's saddles with the learned potential PET-MAD (141 atoms): 2,326 s on 16 vCPUs (Intel Xeon).", "rev-vdW-DF2 search for a saddle and its ends in our DFT code, with the learned potential PET-MAD choosing the steps, 2 runs (141 atoms): 661 to 3,347 s each on 16 vCPUs (AMD EPYC, Intel Xeon).", "rev-vdW-DF2 relaxation of a slab in our DFT code (112 atoms): 81 s on 16 vCPUs (AMD EPYC).", "rev-vdW-DF2 single point on a slab in our DFT code, with a search for lower electronic states, 3 runs (112 to 141 atoms): 57 to 543 s each on 16 vCPUs (AMD EPYC).", "r²SCAN+rVV10 single point on a slab in our DFT code, with a search for lower electronic states, 2 runs (112 to 141 atoms): 212 to 245 s each on 16 vCPUs (AMD EPYC).", "optB88-vdW single point on a slab in our DFT code, with a search for lower electronic states, 2 runs (112 to 141 atoms): 75 to 82 s each on 16 vCPUs (AMD EPYC, Intel Xeon).", "RPBE single point on a slab in our DFT code, with a search for lower electronic states, 2 runs (112 to 141 atoms): 50 to 77 s each on 16 vCPUs (AMD EPYC, Intel Xeon).", "searches for saddles and their ends with a learned potential, and not DFT (141 atoms): 32 s on one shared H100.", "rev-vdW-DF2 force constants of an adsorbate by finite differences in our DFT code, 5 runs (141 atoms): 851 to 1,955 s each on 16 vCPUs (AMD EPYC, Intel Xeon)."]}